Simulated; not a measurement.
{"property": "capture of carriers at a defect's level", "host": "monoclinic HfO₂", "formula": "HfO2", "space_group": "P2_1/c", "defect": "Si on a site of Hf next to an interstitial Cu", "symbol": "Si_Hf–Cu_i", "level": "(+1/0)", "method": "Every value is calculated by DFT, and not measured, in our plane-wave PAW DFT code. Each is under its method's name: the screened hybrid HSE06; DD-r²SCAN, which is r²SCAN with a share of 1/ε∞ = 0.22 of unscreened exact exchange; the middle-range hybrid HISS; or plain r²SCAN, whose gap is too narrow. The cell has 144 sites, on r²SCAN's lattice, with one mean-value k-point and smooth cutoffs centred on 510 eV (HSE06 and HISS) and 540 eV (DD-r²SCAN and r²SCAN). Each charge's start came from a search of many sites, shapes and spins in r²SCAN and HSE06, on an earlier build. HSE06 relaxed those starts. To find two states that a downhill path joins, one charge's structure is then given the other charge and relaxed. Each method relaxed both states at those spins, and followed each along the line through the minima, with closed shells kept unpolarised. Lower electronic states were searched for at both minima's structures, and not at the other points. The points take a looser SCF tolerance than the default, which moved a test's energy by under 0.2 meV. Where the carrier leaves its orbital on the defect, the difference of the two curves is extended as a straight line. Levels have Kumagai and Oba's correction (Phys. Rev. B 89, 195205), and count from that method's own band edges. The ions beyond the cell are added, as a second vibration that a point charge displaces, to the relaxation energies, Huang–Rhys factors, light, barriers and cross-sections. Cross-sections follow Alkauskas, Yan and Van de Walle (Phys. Rev. B 90, 075202), on each method's anharmonic curves. All take HSE06's electron–phonon coupling with the bands within 26 meV of the edge, uncorrected for the cell's charge, and a point charge's Sommerfeld factor at HSE06's harmonic mean mass. That analysis is by our own code. There is no spin–orbit coupling, dispersion term, vibrational entropy or narrowing of the gap by vibrations.", "lab_check": {"result": "This kind missed most of the marks that were set before it was compared with measurements. Only its levels passed. The figures are HSE06's, mostly for Si, Ge and GaN, and no gate oxide or silicon nitride was checked.", "levels": "Passed in HSE06 and DD-r²SCAN, and missed in the other two. 55 of 57 were found, and missed by 0.13 eV on average (10% of the gap), and by up to 0.67. DD-r²SCAN's missed by 0.13, HISS's by 0.18 and r²SCAN's by 0.28. Differences within a host missed by 0.14 eV, which is 90% of their mean size, though those over 0.2 eV had the right sign in 93% of pairs. The only three in oxides (Ga₂O₃ and ZnO) were all about 0.4 eV too shallow (34 to 71% of their depth). HSE06's gaps of GaN and AlN are 8% too narrow, and the other hybrids' 5 to 16% too wide. Oxides' gaps may be further off.", "relaxation_energies": "Missed. 20 were too large by 0.17 eV on average (53% of the measured mean), as an offset and not a factor, and the other hybrids' were larger still. In GaN about 0.07 eV of that comes from how the measured ones are defined. Changes within a host were good to 28%, and those over 0.1 eV had the right sign in 96% of pairs. Ten phonon energies were 37% too low, largely as they leave out the ions beyond the cell.", "light": "Missed. All 16 energies were too low, by 0.45 eV on average (17%; DD-r²SCAN's missed by 12% and HISS's by 11%) and by up to 1.3 in ZnO, though changes over 0.2 eV within a host all had the right sign. Ten widths in GaN were within 11% on average, but their order was unreliable.", "cross_sections": "Missed badly. 30 of 44 got a value. The 16 that release under three times their relaxation energy were off by a median factor of 10, and by up to 10⁵. The other 14 were off by a median factor of about 6,000, and by up to 10¹⁰ or more, nearly all too low, as were all 7 at attractive centres.", "barriers": "Missed. The cross-sections' own had a value for only 11, which missed by 0.02 eV on average, or as much as their size. Of the 16 classical barriers on the curves, 8 were under 0.1 eV, and the rest were 0.12 to 2.3 eV. So a high barrier or a small cross-section here doesn't show that the real capture is slow."}, "known_error": "A random sample, of 69 levels of 25 defects, was repeated in HSE06 in a cell about twice as large, at one k-point. In gaps over 2 eV the levels moved by 0.3% of the gap on average, the relaxation energies by 1.5% of their mean and the barriers by 5% of theirs. In narrower gaps those were 1.3%, 7% and 27%, the last mostly in a few cases. Cross-sections typically moved under twofold, but at worst by over 10⁵ (in Ge). By the later, fuller set of those repeats, about one in nine distances between the minima, and one in seven Huang–Rhys factors, moved by 10% or more. Searching 26 crossings in all coordinates changed their barriers by about 20% of their mean, and lowered 5 by over 0.1 eV. In a small cell, VASP's HSE06 repeated 172 sums of the two relaxation energies to 0.3% of their mean in the wider gaps, and to 0.5% in the narrower. In one more it ended in another electronic state, and was 55% higher. A barrier that rests on an extended curve is rough. Searching 61 defects again, with three times the random moves, found a lower state at 7 of their 183 stable charges (4%).", "definitions": "Q is the mass-weighted distance along the straight line from the higher charge's minimum (x = 0) to the lower's (x = 1). A charge's relaxation energy is its energy at the other's structure above its own minimum. Its phonon energy is from the cell's curvature along Q about that minimum, and its Huang–Rhys factor counts the phonons in its relaxation. A barrier on the curves is the least classical energy at which the two states meet, with the carrier at its band's edge. Tunnelling or a crossing off the line can make a real activation energy far lower, and a repulsive centre's field adds to it. Marcus's is (released − λ)²/4λ, for the mean relaxation energy λ, where the two are within twofold. A capture is inverted if it releases more than the final charge's relaxation energy. Light's energies are vertical ones, between the level and that band's edge. They're given where they lie in the gap and both charges keep the carrier on the defect, and don't show that it glows. A width is at half height, for a Gaussian. It takes one vibration along the line for all those in the cell, and so is narrower than they would give wherever soft and stiff ones both take part. A cross-section is for direct capture by many phonons alone, into one final structure, and is the coefficient over √(3kT/m), with the density-of-states mass. It leaves out capture through excited or hydrogen-like states, other vibrations, Auger capture and light, so a real one can be far larger. The carrier is taken to be in its band, though many oxides trap holes by themselves. A host's atom between the sites, with an empty site beside it, has sometimes just swung aside by about 1 Å, with its bonds whole. A small v is a vacancy.", "notes_with_values_in_HSE06_unless_they_name_another_method": ["In this host HSE06 traps a hole with no defect, about 0.11 eV from its band's edge. So a defect binds one only by as much as its level is deeper than that.", "Some of these results are doubtful; see the notes after them."], "band_gap_eV": {"HSE06": 5.72, "DD-r²SCAN": 6.58, "HISS": 6.58, "r²SCAN": 4.59}, "level_above_valence_band_eV": {"HSE06": 3.56, "DD-r²SCAN": 4.0, "HISS": 4.12, "r²SCAN": 2.91}, "distance_between_the_minima_u½Å": {"HSE06": 1.89, "DD-r²SCAN": 1.89, "HISS": 1.93, "r²SCAN": 1.79}, "longest_move_of_an_atom_Å": {"HSE06": 0.2, "DD-r²SCAN": 0.19, "HISS": 0.2, "r²SCAN": 0.18}, "part_of_each_relaxation_energy_from_ions_beyond_the_cell_eV": 0.28, "states": [{"charge": 1, "net_spin_μB": 0, "structure_in_HSE06": "One Cu lies between the sites, with 5 O at 1.88 to 2.19 Å, 1 Si at 2.17 Å and 2 Hf at 2.70 to 2.82 Å. One Si lies 0.85 Å from a 7-fold site of Hf, with 3 O at 1.59 to 1.62 Å, 1 Cu at 2.17 Å and 1 Hf at 2.82 Å. Those two atoms are 2.17 Å apart.", "relaxation_energy_eV": {"HSE06": 1.04, "DD-r²SCAN": 1.08, "HISS": 1.14, "r²SCAN": 0.94}, "phonon_energy_meV": {"HSE06": 44, "DD-r²SCAN": 45, "HISS": 46, "r²SCAN": 43}, "Huang_Rhys_factor": {"HSE06": 21.0, "DD-r²SCAN": 21.0, "HISS": 22.0, "r²SCAN": 19.0}}, {"charge": 0, "net_spin_μB": 1, "structure_in_HSE06": "One Cu lies between the sites, with 5 O at 2.02 to 2.23 Å, 1 Si at 2.16 Å and 2 Hf at 2.71 to 2.82 Å. One Si lies 0.81 Å from a 7-fold site of Hf, with 3 O at 1.63 to 1.67 Å, 1 Cu at 2.16 Å and 1 Hf at 2.84 Å. Those two atoms are 2.16 Å apart.", "relaxation_energy_eV": {"HSE06": 1.09, "DD-r²SCAN": 1.13, "HISS": 1.2, "r²SCAN": 0.96}, "phonon_energy_meV": {"HSE06": 43, "DD-r²SCAN": 44, "HISS": 44, "r²SCAN": 42}, "Huang_Rhys_factor": {"HSE06": 22.0, "DD-r²SCAN": 23.0, "HISS": 24.0, "r²SCAN": 20.0}}], "electron_capture": {"reaction": "Si_Hf–Cu_i(+1) + e⁻ → Si_Hf–Cu_i(0)", "centre": "attractive", "energy_released_eV": {"HSE06": 2.16, "DD-r²SCAN": 2.58, "HISS": 2.45, "r²SCAN": 1.67}, "barrier_rests_on_an_extended_curve_in": "HSE06, DD-r²SCAN, HISS and r²SCAN", "Marcus's_barrier_eV": {"HSE06": 0.28, "DD-r²SCAN": 0.49, "HISS": 0.35, "r²SCAN": 0.14}, "emitted_light_eV": {"HSE06": 1.07, "DD-r²SCAN": 1.45, "HISS": 1.25, "r²SCAN": 0.72}, "its_width_at_0_K_eV": {"HSE06": 0.57, "DD-r²SCAN": 0.58, "HISS": 0.6, "r²SCAN": 0.53}, "absorbed_light_that_frees_the_carrier_eV": {"HSE06": 3.2, "DD-r²SCAN": 3.66, "HISS": 3.59, "r²SCAN": 2.62}, "doubts_on_the_cross_section": "An attractive centre often captures much faster through its hydrogen-like states.", "direct_multiphonon_cross_section_at_300_K_cm²": {"HSE06": 4.6e-16, "DD-r²SCAN": 6.8e-18, "HISS": 1.3e-16, "r²SCAN": 7.9e-15}, "its_range_among_the_hybrids_in_decades": 1.8, "in_HSE06": {"coupling_eV_per_u½Å": 0.045, "coupling_taken_at": "Si_Hf–Cu_i(0)", "Sommerfeld_factor_at_300_K": 10.0, "coefficient_at_300_K_cm³_per_s": 4.3e-09, "cross_section_cm²": {"150 K": 3.5e-16, "450 K": 8.7e-16}, "its_activation_energy_near_300_K_eV": 0.03}}, "hole_capture": {"reaction": "Si_Hf–Cu_i(0) + h⁺ → Si_Hf–Cu_i(+1)", "centre": "neutral", "energy_released_eV": {"HSE06": 3.56, "DD-r²SCAN": 4.0, "HISS": 4.12, "r²SCAN": 2.91}, "barrier_on_the_curves_eV": {"DD-r²SCAN": "over 2.5", "HISS": "over 2.5"}, "Marcus's_barrier_eV": {"HSE06": 1.46, "DD-r²SCAN": 1.89, "HISS": 1.86, "r²SCAN": 1.01}, "emitted_light_eV": {"HSE06": 2.52, "DD-r²SCAN": 2.92, "HISS": 2.98, "r²SCAN": 1.97}, "its_width_at_0_K_eV": {"HSE06": 0.54, "DD-r²SCAN": 0.55, "HISS": 0.57, "r²SCAN": 0.52}, "absorbed_light_that_frees_the_carrier_eV": {"HSE06": 4.65, "DD-r²SCAN": 5.13, "HISS": 5.32, "r²SCAN": 3.87}, "doubts_on_the_cross_section": "In HSE06 the capture releases over three times its relaxation energy, where one vibration gives far too little, and other routes usually take over.", "direct_multiphonon_cross_section_at_300_K_cm²": {"HSE06": "under 1e-24", "DD-r²SCAN": "under 1e-24", "HISS": "under 1e-24", "r²SCAN": "under 1e-24"}, "in_HSE06": {"coupling_eV_per_u½Å": 0.0097, "coupling_taken_at": "Si_Hf–Cu_i(+1)", "Sommerfeld_factor_at_300_K": 1.0}}, "agreement_between_methods": {"the_level_lies": {"in the gap's upper half": "HSE06, DD-r²SCAN, HISS and r²SCAN"}, "the_lower_barrier_on_the_curves_is": {"the electron's": "HSE06, DD-r²SCAN, HISS and r²SCAN"}, "the_electron's_capture_is": {"inverted": "HSE06, DD-r²SCAN, HISS and r²SCAN"}, "the_hole's_capture_is": {"inverted": "HSE06, DD-r²SCAN, HISS and r²SCAN"}, "range_of_λ_among_the_hybrids_as_percent_of_its_mean": 9}, "atoms_in_HSE06": {"orbital_that_takes_the_carrier": "By Löwdin's projections at x = 0.5 and one k-point, which can make like atoms differ, it has 38% on Si1 (mostly p), 22% on Cu1 (mostly d), 6% on O4 (mostly p) and 5% on O5 (mostly p), and 1% on the half of the atoms that is furthest from the defect.", "bonds_and_near_distances_that_change_most_Å_from_+1_to_0": ["O5–Cu1 1.918 → 2.067", "O4–Cu1 1.883 → 2.018", "Hf5–O5 2.214 → 2.110", "Hf2–O4 2.289 → 2.214", "Hf4–O1 2.153 → 2.086", "Hf3–O2 2.240 → 2.178"], "columns": "atom | place at x = 0, in Å from the defect's middle | move to x = 1, in Å | moments at x = 0 and 1, in μB | Bader charges likewise", "nearest_atoms": ["Cu1 | -1.04 -0.20 -0.22 | -0.03 0.03 -0.02 | 0.00 0.40 | 0.54 0.57", "Si1 | 1.04 0.20 0.22 | -0.03 -0.01 -0.04 | 0.00 0.25 | 3.10 2.54", "O1 | 1.45 1.41 -0.73 | 0.07 0.03 -0.01 | 0.00 0.03 | -1.56 -1.55", "O2 | 2.03 -1.05 0.24 | 0.10 0.05 0.00 | 0.00 0.04 | -1.55 -1.54", "O3 | 1.10 0.65 1.78 | 0.04 0.04 -0.01 | 0.00 0.03 | -1.54 -1.54", "O4 | -1.36 1.15 1.05 | -0.15 0.07 0.10 | 0.00 0.05 | -1.32 -1.36", "O5 | -0.44 -1.54 -1.46 | -0.06 -0.11 -0.10 | 0.00 0.05 | -1.32 -1.35", "O6 | -1.00 1.14 -1.84 | -0.01 -0.01 0.00 | 0.00 0.02 | -1.37 -1.36", "O7 | -0.97 -1.76 1.29 | -0.04 -0.01 -0.01 | 0.00 0.03 | -1.35 -1.35", "O8 | -3.02 -1.03 0.19 | -0.05 -0.02 0.02 | 0.00 0.01 | -1.36 -1.36", "Hf1 | -1.96 -2.74 -0.45 | -0.01 0.01 -0.01 | 0.00 0.00 | 2.76 2.76", "Hf2 | -2.40 -0.51 2.23 | 0.00 0.02 -0.01 | 0.00 0.00 | 2.76 2.76", "Hf3 | 2.85 -0.53 2.26 | -0.01 0.02 -0.02 | 0.00 0.00 | 2.75 2.75", "Hf4 | 3.23 2.58 -0.45 | 0.01 0.00 0.00 | 0.00 0.01 | 2.77 2.76", "Hf5 | 0.69 -3.05 -2.61 | -0.01 0.00 -0.01 | 0.00 0.01 | 2.78 2.77"]}, "curves_in_HSE06": {"columns": "x | Q in u½Å | the cell's energy in eV above its own minimum, of Si_Hf–Cu_i(+1) | of Si_Hf–Cu_i(0). Brackets mark a point that the curve leaves out, as one charge's electrons are changing their state there or before it, and a dash one that wasn't obtained.", "points": ["-1.66 | -3.13 | 2.617 | –", "-1.24 | -2.35 | 1.415 | –", "-0.83 | -1.57 | 0.614 | (2.592)", "-0.42 | -0.79 | 0.150 | 1.615", "0.00 | 0.00 | 0.000 | 0.805", "0.25 | 0.47 | 0.050 | 0.451", "0.50 | 0.94 | 0.197 | 0.199", "0.75 | 1.42 | 0.435 | 0.050", "1.00 | 1.89 | 0.758 | 0.000", "1.42 | 2.68 | 1.484 | 0.137", "1.88 | 3.56 | 2.532 | 0.594", "2.36 | 4.46 | 3.880 | 1.394", "2.87 | 5.42 | 5.587 | 2.594"]}, "host_crystal": {"primitive_cell_Å": ["5.1136 0.0000 -0.0068", "0.0000 5.1816 0.0000", "-0.8647 0.0000 5.2237"], "supercell_matrix": [[-1, 2, -1], [1, 2, 1], [2, -1, -1]], "nearest_image_Å": 12.4, "means_over_directions_in_r²SCAN": {"optical_permittivity": 4.55, "static_permittivity": 17.6, "mean_longitudinal_optical_phonon_meV": 83}, "masses_of_one_band_and_valley_in_HSE06": {"electron": {"density_of_states": 1.6, "harmonic_mean": 1.3}, "hole": {"density_of_states": 3.1, "harmonic_mean": 2.7}}}, "notes_on_the_results": {"notes_with_values_in_HSE06_unless_they_name_another_method": ["This Si_Hf–Cu_i(+1) lies 0.57 eV above the lowest that was found at that charge, and so is metastable. The level between the two charges' lowest states is at 4.13 eV from the valence band's edge."]}, "run_times": ["HSE06 relaxation and search for lower electronic states in our DFT code, 4 runs (145 atoms): 33 to 46 s each on one H100.", "HSE06 in our DFT code: both charges' relaxations, the points of both curves, and the searches for lower electronic states (145 atoms): 238 s on one H100.", "HSE06 relaxation of the perfect supercell, and band edges in the primitive cell, in our DFT code (144 atoms): 19 s on one H200.", "HSE06 electron–phonon couplings with the band edges in our DFT code (145 atoms): 159 s on one H100.", "DD-r²SCAN in our DFT code: both charges' relaxations, the points of both curves, and the searches for lower electronic states (145 atoms): 306 s on one H100.", "DD-r²SCAN relaxation of the perfect supercell, and band edges in the primitive cell, in our DFT code (144 atoms): 17 s on one H200.", "HISS in our DFT code: both charges' relaxations, the points of both curves, and the searches for lower electronic states (145 atoms): 335 s on one H100.", "HISS relaxation of the perfect supercell, and band edges in the primitive cell, in our DFT code (144 atoms): 49 s on one H200.", "r²SCAN in our DFT code: both charges' relaxations, the points of both curves, and the searches for lower electronic states (145 atoms): 1,286 s on 32 vCPUs (Intel Xeon 6975P-C).", "r²SCAN relaxation of the perfect supercell, and band edges in the primitive cell, in our DFT code (144 atoms): 20 s on 32 vCPUs (AMD EPYC)."]}